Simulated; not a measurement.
{"formula": "Ni12ZnGa3", "space_group": "P4/mmm", "property": "orbital make-up of the electronic states", "method": {"name": "r²SCAN, with Löwdin's projections of the states", "program": "our DFT code", "known_error": "In our tests on 61 crystals, our DFT code and VASP agreed within 0.05 eV on a centre and 1 point on a share nine times in ten, but another choice of orbitals often changes a share by 10 to 60% of itself, and typically moves a centre by 0.1 eV, or by 0.3 for an early metal's d and 0.7 for a metal's p."}, "notes": ["Our DFT code projects the states on free atoms' orbitals, made orthogonal by Löwdin's method, and our own script averages over energy, so counts and shares are approximate.", "A shell's centre is the mean energy of the middle 80% of its filled states, over all its element's atoms, and its marks are the means around their 10% and 90% points. Its count includes its share of the bonds, so a formally empty shell has one too.", "In our tests against measurement (in arXiv:1505.05245 and arXiv:2007.11150), r²SCAN put the d states of Zn and Cd 1.6 to 3.2 eV too high.", "Energies are from the Fermi level, and states are counted down to −12 eV, or −17 for Zn 3d, Ga 4s and Ga 4p. A shell may have gaps between its marks, so its centre is a mean and needn't be a level. Weight in a distant band can pull a mark far out, and the centre too.", "Densities of states are of both spins, and are converged to about 5%, except beside narrow peaks and in dips. Those at the Fermi level are averaged over about 0.1 eV, so beside a steep edge they take in its tail.", "The rest of the states lies in shells that aren't named, such as most elements' outer s, or in no orbital, as between the atoms. Most metals' empty p shells aren't projected on, so their neighbours' counts and shares take in part of that weight.", "The remaining notes are on the crystal's structure and ground state.", "r²SCAN can give a metal moments that are too large, or that the real one lacks, and can choose the wrong order."], "values": {"filled_shells": {"Ni 3d": {"electrons_per_atom": 8.9, "centre_eV": -1.94, "lower_mark_eV": -3.7, "upper_mark_eV": -0.7}, "Zn 3d": {"electrons_per_atom": 10.0, "centre_eV": -7.22, "lower_mark_eV": -7.4, "upper_mark_eV": -6.5}, "Ga 4s": {"electrons_per_atom": 1.3, "centre_eV": -7.5, "lower_mark_eV": -9.9, "upper_mark_eV": -2.3}, "Ga 4p": {"electrons_per_atom": 2.5, "centre_eV": -4.35, "lower_mark_eV": -7.5, "upper_mark_eV": -1.9}}, "states_at_the_fermi_level_per_eV_per_atom": 0.54, "mean_states_per_eV_per_atom_in_ranges_from_the_fermi_level": {"−1.5 to 0 eV": 1.99, "−0.3 to 0 eV": 0.64, "0 to 0.3 eV": 0.63, "0 to 1.5 eV": 0.43}, "shares_at_the_fermi_level_percent": {"Ni 3d": 79, "Ga 4p": 5, "Ga 4s": 4, "the rest": 12}, "states_at_the_fermi_level_per_eV_per_atom_of_its_element": {"Ni 3d": 0.57, "Zn 3d": 0.023, "Ga 4s": 0.12, "Ga 4p": 0.13}}, "structure": {"cell": {"a": 3.54, "c": 14.132}, "sites": [["Ni", "1a", 0, 0, 0], ["Ni", "1b", 0, 0, 0.5], ["Ni", "2g", 0, 0, 0.2501], ["Ni", "4i", 0, 0.5, 0.1249], ["Ni", "4i", 0, 0.5, 0.3747], ["Zn", "1c", 0.5, 0.5, 0], ["Ga", "1d", 0.5, 0.5, 0.5], ["Ga", "2h", 0.5, 0.5, 0.2491]], "relaxed_in": "r²SCAN", "starting_structure": "a calculated one from the Alexandria database"}, "ground_state": {"method": "r²SCAN", "program": "our DFT code", "energy_above_hull_meV_per_atom": 6, "magnetic_order": "ferromagnetic"}, "notes_on_the_results": {"notes": ["Within 1.5 eV of the Fermi level the density of states, per eV and atom and averaged over about 0.1 eV, is highest (2.76) at −1.05 eV. It stays above half of that from −1.98 to −0.48 eV, which reaches beyond those 1.5 eV. Within 1.5 eV of the Fermi level it is lowest (0.27) at +0.80 eV."]}, "run_times": {"this_property": ["Our DFT code, r²SCAN single point with density of states (16 atoms, 300 k-points, 1,805-point k-mesh for the density of states, spin-polarised): 85 s on 16 vCPUs (AMD EPYC)."]}}